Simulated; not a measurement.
{"formula": "LaPdAuSn", "space_group": "P-6m2", "property": "plasma frequency and Fermi velocity", "method": {"name": "r²SCAN", "program": "The DFT code and BoltzTraP2 26.3.1", "known_error": "In our tests on 28 metals, its plasma frequencies missed the measured ones by 13% in the median and were mostly too high, most of all in the magnets Fe and FeSn, at 1.7 and 2.6 times the measured."}, "notes": ["BoltzTraP2 interpolated the bands from 240 irreducible k-points. The sums over the Fermi surface are at 300 K, without spin–orbit coupling. The plasma frequency is Drude's, unscreened. All electrons are taken to have one mean free path λ, which isn't calculated. Correlations that make electrons heavier are left out."], "values": {"plasma_frequency_eV": 3.86, "rms_fermi_velocity_1e5_m_per_s": 5.13, "resistivity_times_mean_free_path_1e-16_ohm_m2": 18.8, "lowest_plasma_frequency_eV": 2.45, "highest_plasma_frequency_eV": 4.39, "resistivity_times_mean_free_path_along_best_axis_1e-16_ohm_m2": 15.0, "resistivity_times_mean_free_path_along_worst_axis_1e-16_ohm_m2": 37.6}, "structure": {"cell": {"a": 4.751, "c": 9.47}, "sites": [["La", "1a", 0, 0, 0], ["La", "1d", "1/3", "2/3", 0.5], ["Pd", "2g", 0, 0, 0.313], ["Au", "2h", "1/3", "2/3", 0.158], ["Sn", "2i", "2/3", "1/3", 0.282]], "relaxed_in": "r²SCAN", "starting_structure": "a calculated one from the Open Quantum Materials Database"}, "ground_state": {"method": "r²SCAN", "program": "dft", "energy_above_hull_meV_per_atom": 57, "magnetic_order": "none"}, "notes_on_the_results": {"notes": ["The plasma frequency is 4.39 eV in the ab plane and 2.45 along c, with a root mean square of 3.86. On their own k-mesh, these sums have 0.50 states per eV and atom at the Fermi level.", "The resistivity times λ is 15.0 × 10⁻¹⁶ Ω m² in the ab plane and 37.6 along c, with a harmonic mean of 18.8."]}, "run_times": {"this_property": ["r²SCAN single point with band energies, 2 runs (8 atoms, 320 k-points): 25 s (bands at 42 k-points) and 37 s (bands at 96 k-points) on 4 vCPUs (Intel Xeon).", "r²SCAN single point with band energies, 3 runs (8 atoms, 320 k-points): from 11 s (bands at 240 k-points) to 56 s (bands at 320 k-points) on 16 vCPUs, summing to 1.8 min.", "BoltzTraP2, band interpolation and Boltzmann transport, 3 runs (8 atoms, 6 bands): from 5 s (42 irreducible k-points) to 6 s (240 irreducible k-points) on 4 vCPUs (AMD EPYC), summing to 16 s.", "Together these used 34 vCPU-minutes."]}}